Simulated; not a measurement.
{"material": "amorphous SiO₂/largely crystalline HfO₂ with an oxide layer of Sr", "family": "dipole layers between amorphous silica and largely crystalline hafnia", "design": {"dopant": "Sr", "codopant": null, "share": 50}, "added_cations_1e14_per_cm2": {"Sr": 7.26}, "method": "Learned potentials made this structure. NEP89 quenched the two films, and PET-MAD relaxed them, and then, with every mass set to 25 u, melted the middle of the stack at 5000 K, held it at 3200 K for 4.5 ps, cooled it to 1400 K in 9 ps and then to 100 K, and relaxed it. r²SCAN at 500 eV (PAW, Γ point, dipole correction) then relaxed it for up to 12 steps, towards 0.12 eV/Å. Atoms tagged 0 stayed where the potentials put them, and those tagged 2 moved as one body. The undoped stacks' and crystalline oxides' values were calculated beforehand in the DFT code, with the same PAW files. A threshold shift is the vacuum step of a blank, which is the same stack with a layer of HfO₂, less this stack's.", "check_against_measurements": "This method missed its check: for six elements, differences between mean shifts were 0.32 V off, where 0.25 was allowed and predicting no change gives 0.44. That supports a large change's direction, and not its size. The other quantities are unchecked. Measured with Sr alone, in other stacks: the most negative of five caps of unknown dose (Kirsch et al., Applied Physics Letters, 2008), whose shifts were 0.25 to 0.6 V in size (Sivasubramani et al., VLSI Symposium 2007).", "limits": "There is no silicon channel, gate metal or fixed charge, and the layer was put at the interface by hand. The potentials have no explicit long-range electrostatics. PET-MAD's energies favour large dipoles more than r²SCAN's do, so it probably exaggerates differences between layers. The slab's free faces can set its gap. The melt's height is fixed by an assumed volume for each oxide, which the added thickness mostly repeats.", "note": "This is one small glass. Its step scatters from glass to glass by 0.6 to 1.2 V, depending on the layer, so only the mean of many is a prediction. A state's shares are as the DFT code divides it among the atoms, and another division would give other shares.", "zero_of_the_shifts": "The blank only adds HfO₂ to HfO₂, which should shift nothing, yet its vacuum step lies 0.26 ± 0.05 V from that of the stack with no layer, for an unknown cause. So the zero of these shifts is unsure by about that much, and those from the blank were mostly more negative than the measured ones.", "threshold_shift_of_all_cells_V": {"mean": -1.185, "standard_error": 0.085, "cells": 127, "mean_from_the_stack_with_no_layer": -0.909}, "r2SCAN": {"vacuum_step_hafnia_less_silica_eV": 0.379, "slab_gap_eV": 3.575, "highest_filled_state_shares": {"O": 0.95, "Si": 0.0, "Hf": 0.05, "Sr": 0.0}, "lowest_empty_state_shares": {"O": 0.71, "Si": 0.22, "Hf": 0.01, "Sr": 0.07}, "threshold_shift_V": -2.237, "largest_force_left_eV_per_angstrom": 0.326, "dopants": {"Sr": {"effective_coordination_number": 4.91, "oxygen_bond_angstrom": 2.491, "share_of_its_oxygens_on_Si": 0.46, "share_of_its_oxygens_on_Hf": 0.57}}, "Si_O_Si_bridges": 43, "oxygens_on_one_Si": 10, "O_O_bonds": 0}, "structure_from_the_learned_potentials": {"cell_angstrom": [10.5, 10.5, 29.0], "elements": "O O Si O Si O O O O O Si Si O O O O O O O Si O O Si O O O O O Si O O O O Si O Si O Si O O Si O O O Si O O O Si O Si Si Si Si Si O O O O O O O O O Si Si Si Si O Si O Si Hf O O O Hf Hf O O O O O O Hf Hf O O O O O O O O O O O O O O O Hf Hf O O Hf Hf O O Hf Hf O O O Hf O O Hf Hf Hf O Hf O O O O O Hf O O Hf Hf O Hf O O O O Hf Hf O O Hf Hf O O O Sr Sr O Sr O Sr Sr O Sr O Sr Sr O", "tags": "0001001101111000001110110011010100000101011001001011111111001111100000001122122121212221211112212222221121111222212211221121211222112111121211121111111111111111", "positions_angstrom": [[3.497, 2.172, 6.286], [4.709, 10.22, 8.613], [0.591, 2.062, 8.648], [7.369, 2.568, 9.453], [2.102, 1.363, 6.296], [1.678, 7.81, 5.188], [1.079, 2.257, 10.226], [3.068, 3.593, 11.734], [9.574, 1.588, 8.304], [8.688, 8.921, 12.393], [6.016, 3.423, 9.229], [9.959, 5.607, 11.878], [5.456, 3.899, 10.687], [1.025, 2.388, 5.63], [9.637, 4.157, 6.379], [4.038, 8.484, 5.84], [7.383, 0.137, 8.255], [5.687, 0.768, 6.446], [4.746, 8.185, 10.447], [4.205, 4.708, 11.382], [9.735, 6.192, 10.395], [10.448, 8.305, 8.921], [5.012, 9.778, 10.236], [8.752, 4.786, 12.496], [1.365, 6.654, 7.568], [8.922, 6.267, 7.999], [8.008, 8.009, 9.906], [2.275, 7.879, 9.878], [2.509, 8.99, 5.946], [0.469, 9.329, 13.67], [2.26, 10.498, 5.421], [4.103, 0.043, 11.36], [4.19, 7.248, 8.217], [8.236, 1.189, 9.123], [9.948, 6.637, 5.653], [6.011, 10.142, 7.587], [7.526, 5.428, 5.959], [3.742, 7.192, 9.729], [5.747, 3.474, 6.361], [5.713, 0.206, 13.707], [4.978, 2.168, 6.9], [0.584, 6.199, 16.013], [0.764, 4.672, 11.585], [4.911, 2.234, 8.543], [9.001, 5.64, 6.508], [9.567, 7.493, 17.562], [5.216, 6.1, 6.321], [1.629, 1.094, 7.844], [1.45, 3.224, 11.596], [0.963, 3.523, 8.008], [9.814, 8.277, 13.422], [9.263, 7.206, 9.267], [5.298, 7.229, 13.121], [4.334, 10.176, 13.03], [9.598, 6.792, 16.04], [3.636, 5.694, 10.242], [4.717, 5.705, 12.598], [4.284, 8.506, 13.056], [6.573, 4.87, 8.414], [2.074, 9.091, 7.499], [8.82, 0.68, 10.513], [6.514, 9.84, 10.874], [0.827, 2.294, 12.736], [3.0, 0.218, 13.688], [7.485, 8.591, 11.329], [6.244, 4.941, 6.806], [4.938, 7.596, 6.848], [1.471, 7.997, 8.494], [6.199, 8.6, 7.121], [1.042, 6.544, 5.969], [1.518, 5.007, 5.686], [0.704, 3.779, 6.405], [9.72, 8.857, 19.683], [4.478, 4.584, 20.046], [6.24, 6.34, 21.997], [9.74, 3.817, 21.807], [6.356, 3.694, 19.703], [7.99, 5.224, 22.289], [7.986, 9.103, 23.743], [5.954, 2.02, 18.694], [6.24, 3.815, 21.805], [8.005, 4.997, 20.155], [2.74, 6.339, 21.998], [6.278, 10.007, 18.15], [4.49, 5.225, 22.289], [0.988, 10.477, 22.275], [7.993, 6.664, 23.809], [9.615, 2.199, 18.169], [9.739, 1.096, 21.989], [4.573, 0.798, 16.272], [9.713, 10.215, 18.203], [5.742, 7.049, 14.644], [0.849, 7.639, 19.68], [4.487, 9.104, 23.747], [4.49, 6.664, 23.812], [0.978, 2.467, 19.84], [6.237, 9.068, 21.793], [4.488, 3.85, 23.758], [9.74, 6.342, 21.987], [4.488, 1.409, 23.804], [9.74, 9.07, 21.791], [6.241, 7.814, 23.379], [6.174, 1.671, 15.126], [4.464, 7.684, 19.671], [2.74, 9.065, 21.793], [7.994, 6.112, 18.334], [9.744, 3.591, 19.709], [0.977, 10.174, 20.143], [8.02, 2.468, 19.996], [0.989, 5.225, 22.288], [9.74, 7.812, 23.374], [0.99, 3.851, 23.76], [0.989, 1.408, 23.806], [8.083, 7.623, 19.813], [2.74, 7.814, 23.38], [2.739, 1.091, 21.987], [4.448, 10.209, 20.106], [4.485, 0.696, 18.275], [9.74, 2.558, 23.387], [6.239, 2.557, 23.385], [6.611, 7.483, 12.168], [0.897, 0.995, 18.419], [7.988, 3.85, 23.761], [9.769, 4.921, 18.204], [2.738, 3.815, 21.804], [6.524, 7.455, 17.85], [7.751, 2.563, 14.229], [4.488, 10.475, 22.273], [0.985, 6.663, 23.809], [6.239, 1.092, 21.991], [7.9, 0.99, 18.538], [2.616, 3.75, 19.652], [7.989, 1.408, 23.807], [2.688, 8.718, 19.562], [1.102, 1.404, 16.449], [7.592, 1.114, 16.486], [1.026, 5.025, 20.11], [0.988, 9.103, 23.746], [1.013, 6.214, 18.143], [7.989, 10.478, 22.274], [7.964, 10.18, 20.152], [6.539, 4.741, 18.038], [6.237, 8.654, 19.636], [2.739, 2.557, 23.383], [5.217, 3.355, 15.155], [10.37, 6.876, 12.822], [3.148, 2.215, 18.453], [4.515, 6.153, 17.726], [6.863, 8.89, 15.965], [9.135, 7.924, 14.905], [8.742, 2.385, 12.113], [2.503, 7.544, 17.793], [1.346, 0.053, 11.844], [3.021, 2.845, 15.978], [8.367, 5.741, 16.102], [6.95, 4.897, 14.27], [2.603, 10.152, 18.104], [1.996, 9.704, 15.646], [9.527, 2.814, 15.922], [2.423, 4.749, 17.874]]}, "structure_after_r2SCAN": {"cell_angstrom": [10.5, 10.5, 29.0], "elements": "O O Si O Si O O O O O Si Si O O O O O O O Si O O Si O O O O O Si O O O O Si O Si O Si O O Si O O O Si O O O Si O Si Si Si Si Si O O O O O O O O O Si Si Si Si O Si O Si Hf O O O Hf Hf O O O O O O Hf Hf O O O O O O O O O O O O O O O Hf Hf O O Hf Hf O O Hf Hf O O O Hf O O Hf Hf Hf O Hf O O O O O Hf O O Hf Hf O Hf O O O O Hf Hf O O Hf Hf O O O Sr Sr O Sr O Sr Sr O Sr O Sr Sr O", "tags": "0001001101111000001110110011010100000101011001001011111111001111100000001122122121212221211112212222221121111222212211221121211222112111121211121111111111111111", "positions_angstrom": [[3.497, 2.172, 6.286], [4.709, 10.22, 8.613], [0.591, 2.062, 8.648], [7.37, 2.571, 9.435], [2.102, 1.363, 6.296], [1.678, 7.81, 5.188], [1.027, 2.194, 10.233], [2.923, 3.575, 11.694], [9.574, 1.588, 8.304], [8.651, 8.881, 12.428], [6.008, 3.412, 9.218], [9.748, 5.497, 11.762], [5.358, 3.823, 10.644], [1.025, 2.388, 5.63], [9.637, 4.157, 6.379], [4.038, 8.484, 5.84], [7.383, 0.137, 8.255], [5.687, 0.768, 6.446], [4.766, 8.055, 10.441], [4.087, 4.631, 11.281], [10.02, 6.094, 10.273], [10.448, 8.305, 8.921], [5.021, 9.655, 10.189], [8.343, 4.834, 12.099], [1.365, 6.654, 7.568], [8.922, 6.267, 7.999], [8.062, 7.801, 10.043], [2.281, 7.869, 9.872], [2.509, 8.99, 5.946], [0.601, 9.071, 13.399], [2.26, 10.498, 5.421], [4.05, -0.139, 11.275], [4.19, 7.248, 8.217], [8.236, 1.189, 9.123], [9.948, 6.637, 5.653], [6.011, 10.142, 7.587], [7.526, 5.428, 5.959], [3.717, 7.12, 9.713], [5.747, 3.474, 6.361], [5.805, -0.006, 13.333], [4.978, 2.168, 6.9], [0.731, 6.007, 15.63], [0.396, 4.333, 11.766], [4.911, 2.234, 8.543], [9.001, 5.64, 6.508], [9.718, 6.978, 17.383], [5.216, 6.1, 6.321], [1.629, 1.094, 7.844], [1.358, 3.068, 11.656], [0.963, 3.523, 8.008], [9.825, 8.157, 13.336], [9.326, 7.145, 9.289], [5.201, 7.052, 13.104], [4.327, 10.018, 12.937], [9.742, 6.557, 15.786], [3.529, 5.588, 10.101], [4.582, 5.643, 12.444], [4.179, 8.347, 13.1], [6.573, 4.87, 8.414], [2.074, 9.091, 7.499], [8.806, 0.647, 10.492], [6.535, 9.718, 10.754], [0.888, 2.039, 12.781], [3.043, 0.153, 13.601], [7.455, 8.505, 11.381], [6.244, 4.941, 6.806], [4.938, 7.596, 6.848], [1.471, 7.997, 8.494], [6.199, 8.6, 7.121], [1.042, 6.544, 5.969], [1.518, 5.007, 5.686], [0.704, 3.779, 6.405], [9.866, 8.143, 19.258], [4.631, 3.853, 19.578], [6.391, 5.578, 21.561], [9.891, 3.055, 21.372], [6.515, 3.018, 19.236], [8.141, 4.463, 21.854], [8.136, 8.342, 23.307], [6.106, 1.384, 18.183], [6.391, 3.054, 21.37], [8.16, 4.284, 19.708], [2.89, 5.578, 21.563], [6.45, 9.365, 17.827], [4.64, 4.464, 21.853], [1.139, 9.715, 21.839], [8.144, 5.903, 23.374], [9.811, 1.562, 17.656], [9.89, 0.335, 21.553], [4.816, 0.004, 15.885], [9.855, 9.577, 17.819], [5.563, 6.659, 14.599], [1.041, 6.921, 19.302], [4.638, 8.343, 23.311], [4.64, 5.902, 23.377], [1.114, 1.775, 19.42], [6.388, 8.306, 21.358], [4.639, 3.089, 23.323], [9.891, 5.581, 21.552], [4.638, 0.647, 23.368], [9.891, 8.309, 21.356], [6.391, 7.053, 22.944], [6.306, 1.202, 14.915], [4.614, 6.946, 19.288], [2.89, 8.304, 21.357], [8.141, 5.494, 17.959], [9.904, 2.932, 19.215], [1.137, 9.446, 19.706], [8.19, 1.78, 19.527], [1.139, 4.463, 21.852], [9.891, 7.051, 22.939], [1.141, 3.089, 23.324], [1.14, 0.647, 23.37], [8.206, 6.914, 19.489], [2.89, 7.052, 22.944], [2.889, 0.33, 21.552], [4.609, 9.485, 19.692], [4.646, 0.004, 17.893], [9.89, 1.797, 22.952], [6.39, 1.796, 22.95], [6.542, 7.471, 12.261], [1.084, 0.269, 18.053], [8.139, 3.089, 23.326], [9.917, 4.355, 17.745], [2.888, 3.054, 21.368], [6.642, 6.809, 17.499], [7.829, 2.231, 14.02], [4.638, 9.714, 21.838], [1.135, 5.902, 23.374], [6.39, 0.33, 21.556], [8.092, 0.303, 18.145], [2.754, 3.044, 19.208], [8.14, 0.647, 23.372], [2.87, 7.99, 19.175], [1.322, 0.454, 16.067], [7.769, 0.344, 16.043], [1.168, 4.307, 19.665], [1.139, 8.342, 23.31], [1.18, 5.565, 17.745], [8.14, 9.717, 21.838], [8.144, 9.475, 19.732], [6.741, 4.08, 17.559], [6.372, 7.945, 19.259], [2.89, 1.796, 22.948], [5.267, 2.838, 15.045], [10.15, 6.685, 12.776], [3.264, 1.493, 18.024], [4.666, 5.436, 17.284], [6.927, 8.399, 15.718], [9.31, 7.897, 14.872], [8.732, 2.455, 11.935], [2.7, 6.857, 17.381], [1.424, -0.096, 11.717], [3.042, 2.047, 15.516], [8.474, 5.574, 15.706], [6.915, 4.508, 14.285], [2.813, 9.429, 17.724], [2.315, 8.824, 15.364], [9.817, 1.46, 15.279], [2.521, 4.05, 17.422]]}, "run_times": ["melt and quench of 2 cells with the learned potential PET-MAD, 64 runs (160 atoms): 2,060 to 5,392 s each on 4 vCPUs (AMD EPYC, Intel Xeon).", "r²SCAN relaxation, 127 runs (160 atoms): 83 to 706 s each on 16 vCPUs (AMD EPYC, Intel Xeon).", "HSE06 single point, 4 runs (160 atoms): 406 to 810 s each on 16 vCPUs (AMD EPYC, Intel Xeon)."]}